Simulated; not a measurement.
{"material": "amorphous Hf₄₆Si₃₉La₁₅ oxide", "nominal_atomic_percent": {"Hf": 15.73, "La": 5.13, "O": 65.81, "Si": 13.33}, "how_its_cells_were_made": "The learned potential PET-MAD-S 1.6 cooled 6 melts of about 100 atoms (starting temperature 4100 to 4500 K) at 91 to 99 K/ps, with its pressure corrected to DFT's, to 45% of their starting temperature, and then to 300 K in a few ps. VASP, in r²SCAN+rVV10 without spin, then relaxed each glass's atoms and volume at 0 K. Springs kept the hot anions from pairing. So fast a quench leaves more disorder than a real glass has, and the composition may really crystallise or unmix.", "cell": "Number 6 of 6. One cell's values scatter about the glass's.", "atoms_in_the_cell": {"Hf": 16, "La": 4, "O": 66, "Si": 14}, "structure": {"method": "A learned potential's quench, last relaxed in r²SCAN+rVV10 by our DFT code.", "cubic_cell_side_angstrom": 11.223, "positions_angstrom": {"Hf": [[8.58, 0.35, 2.8], [8.47, 9.62, 9.08], [5.67, 9.2, 10.26], [8.73, 8.56, 1.05], [2.57, 9.46, 8.72], [7.66, 1.93, 5.88], [10.87, 2.65, 4.62], [4.7, 2.58, 6.84], [5.4, 10.36, 7.25], [5.64, 2.6, 3.2], [6.88, 8.9, 4.02], [10.81, 0.26, 7.04], [10.77, 2.22, 1.01], [9.15, 3.55, 9.06], [5.8, 6.41, 2.53], [3.08, 4.68, 3.75]], "La": [[2.5, 3.59, 9.88], [0.73, 10.45, 3.02], [3.63, 8.42, 4.87], [5.57, 1.38, 10.26]], "O": [[4.78, 9.28, 2.92], [10.91, 3.64, 7.96], [1.01, 1.32, 5.61], [10.29, 2.65, 10.41], [3.7, 9.29, 7.03], [9.24, 5.32, 9.93], [5.79, 7.25, 4.29], [1.95, 4.82, 7.57], [4.93, 0.8, 2.76], [3.79, 2.1, 0.29], [3.66, 6.58, 2.84], [7.51, 8.45, 10.66], [5.96, 2.91, 5.26], [5.11, 10.48, 0.53], [3.85, 8.11, 9.81], [9.1, 3.65, 4.36], [7.3, 5.09, 2.89], [0.29, 6.55, 9.7], [3.71, 0.89, 6.29], [11.16, 0.33, 0.55], [7.45, 1.82, 3.62], [8.02, 3.06, 7.45], [0.01, 4.98, 0.56], [5.73, 9.75, 5.41], [9.74, 9.7, 10.78], [9.56, 9.8, 2.44], [8.43, 8.45, 5.23], [1.47, 2.69, 0.66], [1.59, 10.99, 7.43], [3.53, 5.43, 10.53], [6.35, 2.83, 1.33], [7.09, 10.89, 9.9], [0.49, 4.27, 5.45], [8.56, 1.31, 1.0], [4.57, 4.61, 7.37], [0.2, 3.53, 2.75], [7.36, 7.75, 2.28], [1.45, 5.75, 2.62], [2.22, 0.56, 2.06], [6.23, 1.05, 7.09], [3.23, 3.58, 5.54], [10.39, 0.1, 9.03], [1.7, 8.33, 3.08], [2.42, 7.39, 0.64], [7.61, 2.98, 10.38], [10.42, 1.24, 3.1], [2.29, 10.4, 4.84], [8.19, 10.96, 4.78], [8.96, 3.65, 1.59], [1.21, 10.02, 10.09], [10.94, 6.2, 7.14], [9.76, 1.65, 6.01], [4.43, 10.58, 9.14], [9.88, 8.28, 8.42], [8.81, 10.5, 7.18], [3.06, 6.06, 5.43], [4.1, 2.37, 8.74], [3.14, 2.94, 2.75], [6.95, 10.38, 2.37], [1.34, 8.12, 7.93], [10.64, 10.13, 5.53], [6.54, 9.05, 8.28], [5.14, 7.2, 0.58], [4.95, 4.58, 3.29], [9.96, 5.65, 2.89], [9.94, 7.14, 0.59]], "Si": [[2.28, 7.16, 2.21], [5.3, 10.58, 2.14], [9.03, 9.86, 5.67], [2.26, 0.28, 5.99], [0.38, 4.74, 7.0], [0.05, 5.03, 2.18], [2.71, 1.96, 1.49], [11.01, 10.68, 10.43], [3.24, 4.92, 6.56], [11.19, 7.35, 8.28], [7.84, 2.76, 0.74], [3.75, 6.93, 10.98], [10.42, 6.02, 10.76], [8.76, 4.54, 3.05]]}}, "density": {"method": "The volume that VASP's r²SCAN+rVV10 gave after the learned potential's quench.", "known_error": "It was 4% from the measured density (root mean square) in 45 oxide glasses and dense films.", "g_per_cm3": 5.71}, "thermal_conductivity": {"method": "Calculated by the harmonic theory of Allen and Feldman, in r²SCAN+rVV10 without spin, by our plane-wave PAW DFT code. That relaxed the cell's atoms again at its volume, to 0.003 eV/Å, and found its force constants by perturbation theory, at 500 eV and Γ. They were interpolated to 4×4×4 wavevectors, with the long-ranged forces of the Born charges. A mode's diffusivity sums its couplings to the others by the heat flux, and we gave that sum's delta function a Gaussian's standard deviation of 1.2 meV, which is four spacings of the lower half of the modes. The modes have Bose–Einstein statistics, and the structure is frozen at every temperature. Anharmonicity, the long free paths of sound waves, any electrons' heat and a film's interfaces are left out.", "known_error": "It usually reads low, and it failed its check on films. For about 55 bulk oxide glasses at room temperature, it gave a median 0.8 of the measured value, and 0.65 to 1.1 for eight in ten. About a quarter of those were measured as diffusivities, which we multiplied by our own heat capacities. For 19 oxide and nitride films the median was 0.8 too, but that range was 0.5 to 1.6, and it predicted the changes between one laboratory's films no better than assuming none. In–Zn and In–Ga–Zn oxides read 0.45 to 0.75, and no oxide of Hf or Zr could be checked. Other temperatures are nearly unchecked, and the cold values can be much lower still, as Si₃N₄'s was at 100 K.", "at_300_k_w_per_m_k": 0.561, "along_x_y_and_z_at_300_k_w_per_m_k": [0.589, 0.521, 0.573], "by_temperature_w_per_m_k": {"100 K": 0.302, "150 K": 0.401, "200 K": 0.472, "250 K": 0.523, "300 K": 0.561, "400 K": 0.613, "500 K": 0.644, "600 K": 0.664}}, "dielectric_response": {"method": "Perturbation theory in r²SCAN+rVV10 by our DFT code, on a shifted 2×2×2 mesh, with the ions' part from the harmonic modes at Γ. One soft mode can dominate that part in a cell.", "known_error": "These weren't themselves checked against measurements. In 356 oxide cells both constants were a median 2% above those of a method in VASP, whose static constant erred by about 25% against measured oxides. That one was 1.6 to 1.8 times too high for five of nine films with much La or Zr, and only 0.4 to 0.6 of the four highest measured constants, those of Nb₂O₅, SrTa₂O₆, LaLuO₃ and a bismuth borate.", "electronic_dielectric_constant": 3.22, "static_dielectric_constant": 11.8, "mean_born_charges_e": {"Hf": 4.69, "La": 4.09, "O": -2.1, "Si": 3.39}}, "run_times": ["r²SCAN+rVV10 relaxation, perturbation theory with a field and Allen–Feldman sums in our DFT code (100 atoms): 679 s on 16 vCPUs (AMD EPYC)."]}